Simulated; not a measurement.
{"formula": "Sr2La4Mg2RuO12", "space_group": "I4/mmm", "property": "band gap", "method": {"name": "HSE06, without phonons or spin–orbit coupling", "program": "dft", "known_error": "In our tests HSE06 and r²SCAN disagreed on which magnets are half-metals, as on Co₂MnSi and Co₂FeSi, and we have no test of one spin's gap against measurement."}, "notes": ["HSE06 exaggerates a metal's splitting of the spins, and can make a half-metal of one that really has no such gap, or no moments.", "The calculation keeps the crystal's symmetry, so it could miss a gap that needs orbitals or charges to order, or atoms to pair.", "Spin–orbit coupling, which is left out, can open a gap in a partly filled 4d or 5d shell.", "The remaining notes are on the crystal's structure and ground state.", "Without a U, r²SCAN can turn an insulating oxide or halide with moments into a metal.", "r²SCAN can give a metal moments that are too large, or that the real one lacks, and can choose the wrong order."], "caution": "The crystal's structure or ground state is in some doubt; see the notes after the results.", "values": {"band_gap_eV": 0.0, "gap_of_one_spin_eV": 1.73}, "structure": {"cell": {"a": 3.88, "c": 37.847}, "sites": [["Sr", "4e", 0, 0, 0.4518], ["La", "4e", 0, 0, 0.1212], ["La", "4e", 0, 0, 0.2125], ["Mg", "4e", 0, 0, 0.3335], ["Ru", "2a", 0, 0, 0], ["O", "4c", 0, 0.5, 0], ["O", "4e", 0, 0, 0.055], ["O", "4e", 0, 0, 0.2741], ["O", "4e", 0, 0, 0.3899], ["O", "8g", 0, 0.5, 0.1669]], "relaxed_in": "r²SCAN", "starting_structure": "a calculated one from the Alexandria database"}, "ground_state": {"method": "r²SCAN", "program": "dft", "energy_above_hull_meV_per_atom": 51, "band_gap_eV": 0.0, "magnetic_order": "ferromagnetic", "kind_of_order_is_decided_in_this_method": false}, "notes_on_the_results": {"notes": ["It is a half-metal in HSE06: the majority spin has a gap of 1.73 eV, with the Fermi level about 0.8 eV above the gap's lower edge.", "In r²SCAN it is a half-metal too.", "The remaining notes are on the crystal's structure and ground state.", "Another structure of this formula, one from the Materials Project in space group P4/nmm, lies 9 meV per atom below the crystal.", "The magnetic order is undecided, since the lowest states are too close to rank with confidence.", "The Ru ions lie on a symmetry axis and, by a rough count from the net moment, may have their d level partly filled, and no run started from a Jahn–Teller distortion that alternates from ion to ion. So r²SCAN could have missed a gap that needs such a distortion, or an order of the orbitals or charges.", "The ground state leaves out spin–orbit coupling, which is strong on Ru, and can change or remove the moments, and with them the order and any gap."]}, "run_times": {"this_property": ["HSE06 single point with band energies, 2 runs (21 atoms, 49 k-points, bands at 7 k-points, spin-polarised): 2.3 to 2.8 min each on 16 vCPUs (Intel Xeon).", "PBEsol+U single point, 3 runs (21 atoms, 25 k-points, spin-polarised): 37 s to 2.4 min each on 4 vCPUs (Intel Xeon), summing to 4.0 min.", "PBEsol+U search for the lowest filling of the orbitals (21 atoms, 25 k-points, spin-polarised, light settings): 9.3 min on 4 vCPUs (Intel Xeon).", "PBEsol+U single point (21 atoms, 25 k-points, spin-polarised): 21 s on 4 vCPUs (Intel Xeon).", "Together these used 2.3 vCPU-hours."]}}